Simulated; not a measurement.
{"formula": "Gd2HgO4", "space_group": "C2/m", "property": "refractive index and optical absorption", "method": {"name": "r²SCAN by independent particles, moved to HSE06's gap, without excitons, local fields, phonons or spin–orbit coupling", "program": "dft", "known_error": "We have no test on magnets, and in our tests on 54 other crystals with direct gaps over 1.2 eV, it missed the refractive index measured below the gap by 3% on average."}, "notes": ["In a magnet one shift for all transitions is crude, and those within an ion's own shell, which colour many such crystals, are missing. If p, d or f levels of Hg form a band edge, spin–orbit coupling mixes them, which can brighten a weak or forbidden transition, though not one that parity forbids, and can shrink the spread between polarisations. r²SCAN misplaces the f levels of Gd, so the transitions from or to them are unreliable.", "The onsets share the error of HSE06's gap. In our tests on 150 semiconductors to which it gave 1 to 4 eV, HSE06 missed the measured gap by 0.3 eV on average, and was up to about 1 eV too narrow in ionic ones.", "The remaining notes are on the crystal's structure and ground state.", "The gap in r²SCAN is typically 20 to 30% too narrow, by our tests.", "r²SCAN can choose the wrong magnetic order, or give one to a crystal that really has none."], "caution": "The crystal's structure or ground state is in some doubt; see the notes after the results.", "structure": {"cell": {"a": 13.679, "b": 3.687, "c": 10.134, "beta": 121.94}, "sites": [["Gd", "4i", 0.1195, 0, 0.4605], ["Gd", "4i", 0.3401, 0, 0.2001], ["Hg", "4i", 0.3864, 0, 0.8389], ["O", "4i", 0.0817, 0, 0.6533], ["O", "4i", 0.2686, 0, 0.3875], ["O", "4i", 0.298, 0, 0.9441], ["O", "4i", 0.4645, 0, 0.7204]], "relaxed_in": "r²SCAN", "starting_structure": "a calculated one from the Materials Project"}, "values": {"refractive_index_at_long_wavelengths": 2.09, "electronic_permittivity": 4.37, "refractive_index_at_589_nm": 2.14, "refractive_index_at_589_nm_by_polarisation": {"along b": 2.09, "at 56° from a": 2.11, "at 24° from c": 2.24}, "birefringence_at_long_wavelengths": 0.137, "birefringence_at_589_nm": 0.151, "abbe_number": 28, "onset_of_direct_absorption_at_1_per_μm_eV": 3.93, "onset_above_band_gap_eV": 0.22, "onset_of_direct_absorption_at_10_per_μm_eV": 4.53, "direct_absorption_at_589_nm_per_μm": 0, "efficiency_of_an_ideal_solar_cell_0.5_μm_thick_by_direct_absorption_percent": 0.1}, "ground_state": {"method": "r²SCAN", "program": "dft", "energy_above_hull_meV_per_atom": 0, "magnetic_order": "antiferromagnetic", "kind_of_order_is_decided_in_this_method": false}, "notes_on_the_results": {"notes": ["Every transition is moved up by 1.06 eV, which makes the least direct gap 3.78 eV, as in HSE06. The band gap in HSE06 is 3.71 eV, and without phonons nothing is absorbed between the two.", "The transition across r²SCAN's least direct gap is weak: its Kane energy 2|p|²/m is 0.09 eV, as a mean over polarisations. The first transition at that point whose mean Kane energy is 1 eV or more lies 0.68 eV higher.", "Some polarisation reaches 1 per μm at 3.88 eV, and at 4.00 eV all of them do, a spread of 0.12 eV. The first polarisation lies at 25° from c and the last along b, 90° apart.", "Up to 11 eV, the mean ε₂, smoothed by 0.1 eV, has peaks of 1.5 at 4.9 eV, 5.3 at 7.6 eV and 6.7 at 8.5 eV.", "The remaining notes are on the crystal's structure and ground state.", "The magnetic order is undecided, since the lowest states are too close to rank with confidence."]}, "run_times": {"this_property": ["HSE06 single point with band energies (28 atoms, 18 k-points, bands at 8 k-points, spin-polarised): 2.3 min on 16 vCPUs (AMD EPYC).", "r²SCAN single point with independent-particle optics (28 atoms, 100 k-points, 50-point k-mesh for the optics, 346 bands, k·p interpolation between the k-points, spin-polarised): 5.5 min on 16 vCPUs (Intel Xeon).", "r²SCAN single point with independent-particle optics (28 atoms, 100 k-points, 1 k-point for the optics, 142 empty bands, spin-polarised): 1.7 min on 16 vCPUs (Intel Xeon).", "Together these used 2.5 vCPU-hours."]}}